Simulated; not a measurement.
{"formula": "RuAl2", "space_group": "I4/mmm", "property": "Seebeck coefficient against doping and temperature", "of": {"carriers": "electrons"}, "method": {"name": "Boltzmann equation at a constant relaxation time, on r²SCAN's bands with spin–orbit coupling", "program": "The DFT code and BoltzTraP2 26.3.1", "known_error": "In our tests on six undoped semimetals at 300 K, it had the wrong sign in four, and missed the measured coefficients by 9 to 177 μV/K. In later tests with the DFT code on ScAs and WSi₂, whose bands overlap by over 1 eV, it had the right signs, and missed their small coefficients by up to 7 μV/K. In our tests on 18 doped crystals with gaps under 1 eV in r²SCAN, it missed 76 measured coefficients by 24 μV/K in the median, and nine in ten by under 100."}, "notes": ["BoltzTraP2 interpolated the bands from 635 k-points that symmetry leaves distinct, and misses further points near the edges by about 1 meV.", "In an intermetallic compound of a transition metal, HSE06 can make the gap far too wide.", "Each mass is that of one parabolic band with as many electrons and the same conductivity or Seebeck coefficient. Those are of the electrons alone, and count the undoped crystal's own among them.", "The values without an axis are for grains of all orientations side by side.", "While one sign of carrier conducts, the coefficient depends on how the relaxation time changes with energy, and not on its length. The second set of values has scattering in proportion to the density of states, which in doped crystals missed measurements by more, nearly always falling short, and sometimes had the wrong sign. Among undoped semimetals it had the measured sign in CoSi, NbP, NbAs, TaAs and ScAs, but on r²SCAN's bands not in Fe₂VAl.", "Doping only moves the Fermi level in the static crystal's bands, which is crude at 10²¹ per cm³. Phonon drag and polarons are left out, and whether the crystal can be so doped or so heated isn't calculated.", "The remaining notes are on the crystal's structure and ground state.", "A real form can lie above another if it is made at high pressure or temperature. DFT can also misrank two forms, as r²SCAN puts rutile above anatase, and hcp Co above bcc."], "caution": "Some of these results are doubtful; see the notes after them.", "structure": {"cell": {"a": 3.122, "c": 8.445}, "sites": [["Ru", "2a", 0, 0, 0], ["Al", "4e", 0, 0, 0.3409]], "relaxed_in": "r²SCAN", "starting_structure": "a calculated one from the Materials Project"}, "values": {"net_doping_per_cm3": [1e+18, 1e+19, 1e+20, 1e+21], "seebeck_coefficient_microvolt_per_K": {"300 K": [41, 32, -49, -98], "600 K": [51, 47, -4, -149], "900 K": [63, 60, 33, -139]}, "seebeck_coefficient_with_scattering_by_density_of_states_microvolt_per_K": {"300 K": [99, 102, 112, -17], "600 K": [85, 86, 100, 43], "900 K": [72, 73, 80, 85]}, "seebeck_coefficient_by_axis_microvolt_per_K": {"a": {"300 K": [19, 9, -73, -93], "600 K": [33, 27, -28, -148], "900 K": [48, 45, 14, -147]}, "c": {"300 K": [65, 59, -14, -108], "600 K": [72, 69, 26, -150], "900 K": [81, 79, 55, -128]}}, "conductivity_over_relaxation_time_1e18_per_ohm_m_s": {"300 K": [6.8, 6.6, 6.6, 30], "600 K": [15, 14, 14, 31], "900 K": [26, 26, 25, 34]}, "conductivity_over_relaxation_time_by_axis_1e18_per_ohm_m_s": {"a": {"300 K": [5.4, 5.4, 5.9, 29], "600 K": [12, 12, 11, 29], "900 K": [21, 21, 20, 31]}, "c": {"300 K": [9.5, 9.1, 7.9, 33], "600 K": [21, 20, 18, 35], "900 K": [37, 36, 34, 41]}}, "undoped_seebeck_coefficient_microvolt_per_K": {"300 K": 41, "600 K": 52, "900 K": 63}, "undoped_seebeck_coefficient_with_scattering_by_density_of_states_microvolt_per_K": {"300 K": 98, "600 K": 85, "900 K": 72}, "undoped_seebeck_coefficient_by_axis_microvolt_per_K": {"a": {"300 K": 20, "600 K": 33, "900 K": 48}, "c": {"300 K": 66, "600 K": 73, "900 K": 81}}, "undoped_conductivity_over_relaxation_time_1e18_per_ohm_m_s": {"300 K": 6.8, "600 K": 15, "900 K": 26}, "undoped_conductivity_over_relaxation_time_by_axis_1e18_per_ohm_m_s": {"a": {"300 K": 5.5, "600 K": 12, "900 K": 21}, "c": {"300 K": 9.5, "600 K": 21, "900 K": 37}}, "undoped_carriers_of_each_sign_per_cm3": {"300 K": 4.3e+19, "600 K": 1e+20, "900 K": 2e+20}, "fermi_level_above_the_conduction_band_bottom_eV": {"300 K": [-0.01, -0.01, 0.02, 0.14], "600 K": [-0.05, -0.04, -0.02, 0.11], "900 K": [-0.08, -0.08, -0.06, 0.07]}, "conductivity_mass_in_electron_masses": {"300 K": [0.86, 0.86, 0.87, 0.93], "600 K": [0.92, 0.92, 0.93, 0.96], "900 K": [0.98, 0.98, 0.98, 1.0]}, "seebeck_mass_in_electron_masses": {"300 K": [2.3, 2.3, 2.4, 3.6], "600 K": [3.1, 3.1, 3.2, 3.7], "900 K": [3.5, 3.5, 3.5, 3.7]}, "highest_power_factor_over_relaxation_time_1e10_W_per_m_K2_s": {"300 K": 29, "600 K": 68, "900 K": 67}, "doping_at_that_power_factor_per_cm3": {"300 K": 1e+21, "600 K": 1e+21, "900 K": 1e+21}, "seebeck_coefficient_at_that_power_factor_microvolt_per_K": {"300 K": -98, "600 K": -149, "900 K": -139}, "with_a_coefficient_of_at_least_100_microvolt_per_K": {"highest_power_factor_over_relaxation_time_1e10_W_per_m_K2_s": {"300 K": 28}, "doping_at_that_power_factor_per_cm3": {"300 K": 9e+20}, "seebeck_coefficient_at_that_power_factor_microvolt_per_K": {"300 K": -100}}, "overlap_of_these_bands_eV": 0.05}, "ground_state": {"method": "r²SCAN", "program": "dft", "energy_above_hull_meV_per_atom": 20, "magnetic_order": "none"}, "notes_on_the_results": {"notes": ["The undoped crystal's own electrons and holes change the coefficient by 10 μV/K or more up to 10²⁰ per cm³ at 300 K, up to 10²¹ at 600 K and up to 10²¹ at 900 K, and the second set's often at heavier doping and lower temperature too. Those values, of which some even have their sign reversed, hang on the overlap, and on giving electrons and holes the same relaxation time. HSE06 gives these bands a gap of 0.45 eV.", "The bands have an overlap of 0.05 eV, against an overlap of 0.06 eV without spin–orbit coupling. A narrow gap or an overlap can change much with the method, and these results with it.", "Within 0.3 eV of their bottom, the conduction bands have minima at a point near k = (0.33, 0.33, 1) (4 valleys) and at a point near k = (0.33, 0, 1) (4 valleys, 0.14 eV higher). Here k is in the reciprocal axes of the conventional cell. Valleys with a barrier of under 15 meV between them count as one.", "If the real crystal has a gap, even HSE06 may leave it too narrow or closed, since the structure was relaxed without one, which can move the bonds that set it.", "The undoped values hang on the overlap, and the coefficient above all on the assumption that electrons and holes have the same relaxation time.", "The highest power factor is sought among the dopings of 10¹⁷ to 10²¹ per cm³ that give the coefficient the carriers' own sign, and leave the Fermi level within 0.5 eV of the overlap. At 300, 600 and 900 K it is still rising at one of those limits. At 300 K its coefficient is under 100 μV/K in size, so the carriers' own conduction of heat would leave a poor thermoelectric.", "The remaining notes are on the crystal's structure and ground state.", "The crystal lies 20 meV per atom above another structure of this formula, one from the Materials Project in space group Fddd.", "The ground state's bands, in r²SCAN, touch or overlap only slightly, and that functional can close a real gap."]}, "run_times": {"this_property": ["r²SCAN+SOC single point with band energies, 2 runs (3 atoms, 1,200 k-points): 11 s (bands at 89 k-points) and 11 s (bands at 83 k-points) on 4 vCPUs (AMD EPYC).", "r²SCAN+SOC single point with band energies, 2 runs (3 atoms, 1,200 k-points): 4 s (bands at 253 k-points) and 6 s (bands at 250 k-points) on 16 vCPUs (AMD EPYC).", "BoltzTraP2, band interpolation and Boltzmann transport (3 atoms, 3 bands, 635 irreducible k-points): 45 s on 4 vCPUs (AMD EPYC).", "BoltzTraP2, band interpolation and search for valleys (3 atoms, 3 bands, 635 irreducible k-points): 42 s on 4 vCPUs (AMD EPYC).", "Together these used 9.9 vCPU-minutes."]}}